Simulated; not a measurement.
{"formula": "K3ZnB5O10", "space_group": "P2_1/c", "property": "relaxed structure and formation energy", "method": {"name": "r²SCAN", "program": "dft", "known_error": "On oxides and halides in our tests, it missed measured formation enthalpies by 0.07 eV per atom and volumes by 1% on average. Its competing phases and elements may have used any of our builds. Put on one zero, their energies agreed within 0.13 meV per atom in nine of ten, but about one magnetic run in fifty ended in another state."}, "notes": ["A learned potential took the relaxation's first steps, and DFT finished it. No distortion of lower symmetry was looked for, except any that an order of spins or orbitals brings, so the crystal may be unstable against one.", "The hull is built from a list of measured and predicted phases of these elements, in the same method. Most of those were relaxed by a learned potential and then loosely by DFT, which in a few left the potential's cell as it was.", "A label such as K1 counts that element's sites, in the structure's order.", "The formation energy is relative to bcc K, hcp Zn, α-rhombohedral B and O₂ molecules.", "Our list of phases has no other structure of this formula, so none was compared.", "The gap in r²SCAN is typically 20 to 30% too narrow, by our tests."], "structure": {"cell": {"a": 7.688, "b": 19.146, "c": 8.062, "beta": 121.58}, "sites": [["K", "4e", 0.1581, 0.0789, 0.0123], ["K", "4e", 0.1775, 0.0625, 0.4647], ["K", "4e", 0.2643, 0.7455, 0.2234], ["Zn", "4e", 0.3283, 0.6064, 0.0041], ["B", "4e", 0.0743, 0.1973, 0.694], ["B", "4e", 0.325, 0.5767, 0.6602], ["B", "4e", 0.326, 0.5783, 0.3542], ["B", "4e", 0.3396, 0.2114, 0.3268], ["B", "4e", 0.4421, 0.1607, 0.8723], ["O", "4e", 0.1223, 0.6807, 0.8912], ["O", "4e", 0.1312, 0.2313, 0.222], ["O", "4e", 0.2226, 0.1468, 0.7565], ["O", "4e", 0.2468, 0.5527, 0.467], ["O", "4e", 0.2517, 0.5551, 0.172], ["O", "4e", 0.2588, 0.548, 0.7697], ["O", "4e", 0.3915, 0.1438, 0.3532], ["O", "4e", 0.4615, 0.6308, 0.7271], ["O", "4e", 0.4744, 0.6286, 0.4352], ["O", "4e", 0.4815, 0.2358, 0.8967]], "relaxed_in": "r²SCAN", "before_relaxation": {"source": "a calculated one from the Materials Project", "space_group": "P2_1/c", "cell": {"a": 7.772, "b": 19.489, "c": 8.181, "beta": 121.45}, "sites": [["K", "4e", 0.1622, 0.0791, 0.0131], ["K", "4e", 0.18, 0.0627, 0.4698], ["K", "4e", 0.2589, 0.7463, 0.2229], ["Zn", "4e", 0.3272, 0.607, 0.005], ["B", "4e", 0.0791, 0.1967, 0.6948], ["B", "4e", 0.3245, 0.5775, 0.6596], ["B", "4e", 0.3258, 0.5787, 0.3559], ["B", "4e", 0.342, 0.2122, 0.3278], ["B", "4e", 0.4466, 0.1615, 0.8749], ["O", "4e", 0.117, 0.6803, 0.8933], ["O", "4e", 0.1352, 0.2326, 0.2232], ["O", "4e", 0.2278, 0.1469, 0.7606], ["O", "4e", 0.2503, 0.5521, 0.4699], ["O", "4e", 0.253, 0.5555, 0.1755], ["O", "4e", 0.2587, 0.5496, 0.7692], ["O", "4e", 0.3912, 0.1449, 0.3535], ["O", "4e", 0.4572, 0.6319, 0.7238], ["O", "4e", 0.4692, 0.63, 0.4337], ["O", "4e", 0.4849, 0.236, 0.8979]]}}, "values": {"formation_energy_eV_per_atom": -2.446, "energy_above_hull_meV_per_atom": 3, "cohesive_energy_eV_per_atom": 5.78, "band_gap_eV": 4.86, "gap_is_direct": false, "least_direct_gap_eV": 4.89, "density_g_per_cm3": 2.61, "volume_Å3_per_atom": 13.3, "magnetic_order": "none", "dimensions_of_bonding": 3, "is_polar": false, "nearest_neighbours_Å": {"B–O": 1.33, "Zn–O": 1.96, "K–O": 2.56}, "neighbours": {"K1": "9 O at 2.67 to 3.43 Å [1 more O at 3.90 Å]", "K2": "7 O (6 at 2.68 to 2.89 and 1 at 3.30 Å) [2 more O at 3.70 Å]", "K3": "8 O (6 at 2.56 to 2.80 and 2 at 3.30 Å) [2 more O at 3.59 to 3.66 Å]", "Zn": "4 O at 1.96 to 2.01 Å [ZnO₄ tetrahedron, angles 102 to 115°]", "B1, B2, B3 and B4": "3 O at 1.33 to 1.42 Å", "B5": "4 O (3 at 1.46 and 1 at 1.47 Å)", "O1, O5 and O7": "1 B at 1.33 to 1.34 Å, 1 Zn at 1.96 to 1.99 Å (B–O–Zn 118 to 147°) and 2 K at 2.56 to 2.88 Å", "O2": "2 B at 1.42 Å (121° apart) and 3 K (2 at 3.30 and 1 at 3.43 Å)", "O3, O8, O9 and O10": "2 B at 1.37 to 1.47 Å (124 to 127° apart) and 2 K at 2.62 to 2.89 Å", "O4": "2 B at 1.42 Å (121° apart) and 3 K (1 at 2.68, 1 at 3.24 and 1 at 3.30 Å)", "O6": "1 B at 1.35 Å, 1 Zn at 2.01 Å (B–O–Zn 113°) and 3 K (1 at 2.86, 1 at 2.89 and 1 at 3.02 Å)"}, "shortest_distances_of_other_pairs_Å": {"K–B": 3.13, "K–Zn": 3.37, "K–K": 3.59}, "lowest_mixture_of_other_formulas": [{"formula": "K2B4O7", "space_group": "P-1", "share_of_atoms": 0.684, "formation_energy_eV_per_atom": -2.569, "structure_is_from": "the Materials Project"}, {"formula": "KBO2", "space_group": "R-3c", "share_of_atoms": 0.21, "formation_energy_eV_per_atom": -2.467, "structure_is_from": "the Materials Project"}, {"formula": "ZnO", "space_group": "P6_3mc", "share_of_atoms": 0.105, "formation_energy_eV_per_atom": -1.636, "structure_is_from": "the Materials Project"}], "energy_above_that_mixture_meV_per_atom": 3}, "notes_on_the_results": {"notes": ["Through its 4 O, Zn shares corners with 4 B. Through their 3 O, B1 to B4 each share corners with 1 Zn and 2 B (B–O–B 121 to 127°). Through its 4 O, B5 shares corners with 4 B (B–O–B 124 to 127°). That count leaves out K.", "The relaxed crystal is itself among the listed phases, one from the Materials Project, and the Materials Project or the COD lists a sample in its space group.", "No moments survive from a start with parallel spins.", "The band gap is indirect, from a point near k = (0.15, 0.04, −0.34) to Γ. At their nearest, the two edges' k-points lie 0.27 Å⁻¹ apart. The least direct gap lies at Γ. Here k is in the reciprocal axes of the conventional cell."]}, "run_times": {"relaxation_and_ground_state": ["The learned potential PET-MAD, first guess at the structure, which DFT may not use (76 atoms): 27 s on 4 vCPUs (AMD EPYC).", "r²SCAN single point, 2 runs (76 atoms): 23 s (12 k-points, spin-polarised) and 31 s (40 k-points) on 16 vCPUs (AMD EPYC).", "r²SCAN relaxation (76 atoms, 12 k-points, 5 steps): 23 s on 16 vCPUs (AMD EPYC).", "r²SCAN single point with band energies, 3 runs (76 atoms, 12 k-points): from 24 s (bands at 17 k-points) to 38 s (bands at 43 k-points) on 16 vCPUs (AMD EPYC), summing to 92 s.", "Together these used 47 vCPU-minutes."]}}